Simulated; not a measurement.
{"formula": "LaSnSi", "space_group": "Cmcm", "property": "optical response and colour of a metal", "method": {"name": "r²SCAN", "program": "dft", "known_error": "In our tests on 21 metals, its reflectance near 633 nm missed the measured one by 4 percentage points in the median, but by 19 to 28 in copper, TiN and AuAl₂, and in an earlier test by 38 in VN."}, "notes": ["The spectrum is that of independent particles, without local fields or spin–orbit coupling. The free electrons' damping isn't calculated, but taken as 0.1 eV. The transitions between bands are smeared by 0.1 eV, and their lifetimes, which would smooth peaks and dips, are left out.", "A reflectance is a flat surface's at normal incidence, and the colour is that of its mirror reflection in daylight. They and ε are means over polarisations. The film is free-standing and has that mean ε, and the sunlight is AM1.5G. The sphere is far smaller than the wavelength, and a value for a range is a mean over photon energy. The dip is the lowest clear local minimum from 390 to 750 nm, and its place is only rough.", "r²SCAN misplaces the f levels of La, so the transitions from or to them are unreliable.", "The lowest plasmon is taken as the first energy at which ε₁ rises through zero with an ε₂ under 2, or under 5 if that zero is sharp. The strongest peak of energy loss can lie far higher. Over 8 eV ε₁ often grazes zero, so the plasmon can be many eV wide, and another zero could have counted. Its energy hasn't been tested against measurement."], "structure": {"cell": {"a": 4.319, "b": 18.784, "c": 3.993}, "sites": [["La", "4c", 0, 0.0973, 0.25], ["Sn", "4c", 0, 0.7345, 0.25], ["Si", "4c", 0, 0.4641, 0.25]], "relaxed_in": "r²SCAN", "starting_structure": "a calculated one from the Alexandria database"}, "values": {"unscreened_plasma_energy_of_free_electrons_eV": 4.06, "least_unscreened_plasma_energy_over_polarisations_eV": 1.7, "polarisation_of_plasmon_and_onset": "along c", "lowest_plasmon_eV": 13.15, "interband_onset_eV": null, "reflectance_percent": {"450 nm": 47, "550 nm": 51, "633 nm": 56, "650 nm": 57}, "permittivity_at_633_nm": {"ε1": -1.7, "ε2": 18}, "dip_in_reflectance": {"wavelength_nm": 400, "reflectance_percent": 46}, "interband_ε2": {"0.5 eV": 27, "0.75 eV": 27, "1 eV": 28, "1.25 eV": 26, "1.5 eV": 23, "2 eV": 17, "3 eV": 13, "5 eV": 7.7}, "plasmonic_quality_−ε1/ε2_at_633_nm": 0.1, "colour_CIELAB": {"L*": 77, "a*": 1, "b*": 5, "C*": 5}, "sunlight_absorbed_by_an_opaque_piece_percent": 45, "daylight_through_a_10_nm_film_percent": 29, "width_of_hyperbolic_range_eV": 0.0, "absorption_of_a_small_sphere_in_water_um2_per_um3": {"400 to 700 nm": 16, "700 to 1350 nm": 4.4}, "mean_interband_ε2_from_800_to_2500_nm": 26}, "ground_state": {"method": "r²SCAN", "program": "dft", "energy_above_hull_meV_per_atom": 67, "magnetic_order": "none"}, "notes_on_the_results": {"notes": ["The free electrons' plasma energy is 4.06 eV (4.3 along a, 1.7 along b and 5.3 along c). The plasmon is given for light polarised along c, where the crystal conducts best. That polarisation's ε₁ first rises through zero at 2.80 eV, but with an ε₂ of 12 that is too damped to count as a plasmon. The lowest zero that is sharp, or has little loss, is the plasmon at 13.15 eV.", "For light polarised along c, the ε₂ of the transitions between bands is already over 1 at 0.3 eV, the lowest energy that is looked at, so no onset is given. A clear window, in which it stays under 1 just above the plasmon, is looked for only where the plasmon lies under 5 eV.", "At 633 nm, by axis, ε is −5.5 + 24i along a, 9.4 + 15i along b and −9.0 + 13i along c. Depending on the polarisation, it reflects 61% along a, 44% along b and 64% along c, a contrast of 20 points.", "The absorption of a small sphere of it in water has no strong, clear peak between 0.5 and 5 eV, but rises to 71 μm² per μm³ by 5 eV. The sphere's plasmon needs ε₁ near −3.5 and a small ε₂.", "From 0.35 eV to 4.23 eV, ε₁ is negative for one polarisation and positive for another. But to count as hyperbolic it has to be larger in size than ε₂ in both, and no such range is 0.05 eV wide. Within that stretch it comes nearest at 0.69 eV, where ε is −5.0 + 35i along a, 11 + 15i along b and −33 + 42i along c."]}, "run_times": {"this_property": ["r²SCAN single point with independent-particle optics (6 atoms, 384 k-points, 192-point k-mesh for the optics, 99 bands, k·p interpolation between the k-points): 77 s on 4 vCPUs (Intel Xeon)."]}}